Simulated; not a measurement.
{"formula": "Co2MnSn", "space_group": "Fm-3m", "property": "vacancy", "of": {"defect": "Co vacancy", "charge": 0}, "method": {"name": "r²SCAN supercell, relaxed in a fixed cell", "program": "dft", "known_error": "In 25 pure metals the vacancy's energy was 0.3 eV from the measured one on average and up to 1.1 eV off; no alloy or metallic compound was checked, and of magnetic compounds only two oxides, whose O vacancies were 0.3 and 0.9 eV too high."}, "notes": ["It is in a ferromagnetic supercell of 64 atoms that repeats every 10.3 Å.", "In the compound the chemical potential of Co is at most its element's, and wherever it is lower, the vacancy costs less by as much.", "The values leave out spin–orbit coupling.", "The remaining notes are on the crystal's structure and ground state.", "A non-collinear magnetic order, of which none was calculated, may be lower.", "r²SCAN can give a metal moments that are too large, or that the real one lacks, and can choose the wrong order."], "values": {"formation_energy_with_its_atom_put_in_its_element_eV": 0.52, "the_same_with_no_atom_moved_eV": 0.68, "element_as": "ferromagnetic fcc Co (space group Fm-3m, lower in r²SCAN than its usual form)", "change_of_net_moment_muB": 0.8}, "structure": {"cell": {"a": 5.951}, "sites": [["Co", "8c", 0.25, 0.25, 0.25], ["Mn", "4a", 0, 0, 0], ["Sn", "4b", 0.5, 0.5, 0.5]], "relaxed_in": "r²SCAN", "starting_structure": "a measured one from the Crystallography Open Database"}, "ground_state": {"method": "r²SCAN", "program": "dft", "energy_above_hull_meV_per_atom": 0, "magnetic_order": "ferromagnetic"}, "notes_on_the_results": {"notes": ["Relaxing moves the nearest atoms: 4 Mn by 0.05 Å outwards on average; 4 Sn by 0.10 Å inwards on average; 6 Co by 0.04 Å outwards on average.", "A learned potential (PET-OMat) gave DFT its first guess, and found no other low minimum by pushing the atoms around this vacancy."]}, "run_times": {"this_property": ["The learned potential PET-OMat, relaxations of a supercell with a vacancy (63 atoms, 1 defect position): 27 s on 16 vCPUs (AMD EPYC).", "r²SCAN relaxation in a fixed cell, 2 runs (3×3×3 k-mesh, spin-polarised): 5.1 min (64 atoms, 4 steps) and 12 min (63 atoms, 3 steps) on 16 vCPUs.", "r²SCAN single point, 2 runs (4 atoms, spin-polarised): 11 s (432 k-points) and 44 s (3,456 k-points) on 4 vCPUs (Intel Xeon).", "r²SCAN single point, 2 runs (63 atoms, spin-polarised): 5.9 min (3×3×3 k-mesh) and 28 min (6×6×6 k-mesh) on 16 vCPUs (AMD EPYC).", "Together these used 14 vCPU-hours.", "Its runs, timed or not, include those on the perfect crystal, but not any shared ones behind its element's energy."]}}